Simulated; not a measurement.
{"title": "The resistivity that PdAl's own point defects add", "method": "Plane-wave PAW DFT, at 570 eV with a Fermi–Dirac smearing of 0.1 eV. In a small cell of 64 sites, r²SCAN relaxed each defect from one or more shaken starts with no symmetry, and the lowest end was searched for lower electronic and magnetic states in each functional but LAK, which is run without spin, and only where r²SCAN finds no moment. A moment that gains under 0.01 eV is dropped. That form, and up to two within 0.2 eV of it, were then relaxed with their symmetry held in a large cell of 216 sites at the crystal's own lattice, which chose between them. The resistivity is that of a lone defect in the infinite metal, to all orders in the large cell's self-consistent potential (on 3×3×3 k-points), and is averaged over its equivalent sites and orientations. One at.% is one defect for each 100 of the crystal's atoms. PBEsol, RPBE and LAK take the same structure, scaled to their own volume of the crystal. It's the cold, dilute limit, with no phonons, clusters or Kondo effect, and with no spin–orbit coupling unless that is named.", "our tests": "In our r²SCAN tests on about ten symmetric defects in six good metals, a denser mesh or a smearing of 0.04 eV changed the resistivity by at most 2%, and a cell of half the size by at most 4% (or 5% for one very weak scatterer). On 28 impurities' places, about twice as many fresh starts of the same kinds found nothing lower by more than about 0.01 eV, but other kinds of start often did. The functionals' spread is no bound on the error.", "lab check": "This method passed its lab check on elemental metals. The main method differed from the measured residual resistivities of 67 solutes and vacancies, in 12 elemental metals, by 30% on average, where our limit for passing is 35%. The 6 vacancies were off by a factor of 1.6 on average (5 too high), and the 12 solutes in cobalt by a factor of 1.6 on average (11 too low). The worst was a magnetic solute, too low by a factor of 4.9 in r²SCAN, but within a quarter in three other functionals. The main method differed from 6 less certain values, among them Ru's only two, by a factor of 2.3 on average. We found no measurement for Rh, Ir or a compound.", "host": {"formula": "PdAl", "structure": "B20", "space group": "P2_13 (198)", "a, b and c in r²SCAN, Å": [4.866, 4.866, 4.866]}, "defects": [{"defect": "Al between the sites", "the added resistivity in the dilute limit, in µΩ·cm per at.%, as a mean over directions": {"r²SCAN": 16.5, "PBEsol": 16.8, "RPBE": 15.0, "LAK": 15.5}, "the methods' range, as % of their mean": 11, "that resistivity from the small cell, in r²SCAN": {"relaxed": 19.3}, "the relaxed defect, in r²SCAN": {"nearest atoms' distances from it, Å (and those of their sites in the perfect crystal)": ["3 Al at 2.37 (1.76)", "1 Pd at 2.39 (2.26)", "3 Pd at 2.47 (2.43)", "3 Pd at 2.85 (2.98)"], "largest move of a host atom, Å": 0.63, "swelling of the crystal at a fixed number of sites, Å³, from the stress": 22.5}, "search": {"starts": 7, "of which ended in this form": 4, "next lowest ends, in r²SCAN": [{"eV higher, in the large cell": 0.0, "nearest atoms": {"Pd": 6, "Al": 4}, "shortest distance, Å": 2.34}, {"eV higher, in the small cell": 0.4, "nearest atoms": {"Pd": 4, "Al": 3}, "shortest distance, Å": 2.27}]}, "doubts": ["Some of these results are doubtful; see the notes after them."], "notes_on_the_results": {"doubts": ["The small cell's value is 17% higher, so the large one's may not have converged.", "Another form lies within 0.04 eV, and may be the real one."]}}, {"defect": "Pd between the sites", "the added resistivity in the dilute limit, in µΩ·cm per at.%, as a mean over directions": {"r²SCAN": 22.7, "PBEsol": 23.0, "RPBE": 20.2, "LAK": 21.1}, "the methods' range, as % of their mean": 13, "that resistivity from the small cell, in r²SCAN": {"relaxed": 20.8}, "the relaxed defect, in r²SCAN": {"nearest atoms' distances from it, Å (and those of their sites in the perfect crystal)": ["3 Al at 2.25 (1.76)", "1 Pd at 2.56 (2.30)", "3 Pd at 2.62 (2.40)"], "largest move of a host atom, Å": 0.5, "swelling of the crystal at a fixed number of sites, Å³, from the stress": 25.0, "Bader charge, e": -1.66, "host atoms' median Bader charges, e": {"Al": 1.91, "Pd": -1.9}}, "search": {"starts": 4, "of which ended in this form": 4}}, {"defect": "a vacancy on the Al site", "the added resistivity in the dilute limit, in µΩ·cm per at.%, as a mean over directions": {"r²SCAN": 52.4, "PBEsol": 53.1, "RPBE": 46.3, "LAK": 48.8}, "the methods' range, as % of their mean": 14, "that resistivity from the small cell, in r²SCAN": {"relaxed": 50.9, "with the host's atoms left on their sites": 55.0}, "the relaxed defect, in r²SCAN": {"nearest atoms' distances from the empty site, Å (and those of their sites in the perfect crystal)": ["1 Pd at 2.55 (2.56)", "3 Pd at 2.57 (2.58)", "3 Pd at 2.64 (2.65)", "3 Al at 2.96 (3.01)", "3 Al at 2.97 (3.01)"], "largest move of a host atom, Å": 0.05, "swelling of the crystal at a fixed number of sites, Å³, from the stress": -4.5}, "search": {"starts": 1}}, {"defect": "a vacancy on the Pd site", "the added resistivity in the dilute limit, in µΩ·cm per at.%, as a mean over directions": {"r²SCAN": 12.9, "PBEsol": 13.1, "RPBE": 11.4, "LAK": 11.8}, "the methods' range, as % of their mean": 14, "that resistivity from the small cell, in r²SCAN": {"relaxed": 12.3, "with the host's atoms left on their sites": 14.6}, "the relaxed defect, in r²SCAN": {"nearest atoms' distances from the empty site, Å (and those of their sites in the perfect crystal)": ["1 Al at 2.46 (2.56)", "3 Al at 2.51 (2.58)", "3 Al at 2.65 (2.65)", "3 Pd at 2.96 (3.00)", "3 Pd at 2.98 (3.00)"], "largest move of a host atom, Å": 0.1, "swelling of the crystal at a fixed number of sites, Å³, from the stress": -4.1}, "search": {"starts": 1}}, {"defect": "Al on the Pd site", "the added resistivity in the dilute limit, in µΩ·cm per at.%, as a mean over directions": {"r²SCAN": 15.0, "PBEsol": 15.5, "RPBE": 13.3, "LAK": 13.5}, "the methods' range, as % of their mean": 15, "that resistivity from the small cell, in r²SCAN": {"relaxed": 16.2, "with the host's atoms left on their sites": 22.7}, "the relaxed defect, in r²SCAN": {"nearest atoms' distances from it, Å (and those of their sites in the perfect crystal)": ["1 Al at 2.65 (2.57)", "3 Al at 2.72 (2.59)", "3 Al at 2.79 (2.64)", "3 Pd at 2.87 (2.99)", "3 Pd at 2.92 (3.01)"], "largest move of a host atom, Å": 0.15, "swelling of the crystal at a fixed number of sites, Å³, from the stress": 3.2}, "search": {"starts": 1}}, {"defect": "Pd on the Al site", "the added resistivity in the dilute limit, in µΩ·cm per at.%, as a mean over directions": {"r²SCAN": 42.4, "PBEsol": 43.7, "RPBE": 38.2, "LAK": 39.6}, "the methods' range, as % of their mean": 13, "that resistivity from the small cell, in r²SCAN": {"relaxed": 39.8, "with the host's atoms left on their sites": 47.9}, "the relaxed defect, in r²SCAN": {"nearest atoms' distances from it, Å (and those of their sites in the perfect crystal)": ["1 Pd at 2.71 (2.54)", "3 Pd at 2.73 (2.59)", "3 Pd at 2.74 (2.64)", "3 Al at 2.90 (3.00)", "3 Al at 2.91 (3.02)"], "largest move of a host atom, Å": 0.17, "swelling of the crystal at a fixed number of sites, Å³, from the stress": 3.2, "Bader charge, e": -0.49, "host atoms' median Bader charges, e": {"Al": 1.9, "Pd": -1.9}}, "search": {"starts": 1}}], "off its composition": {"about": "The host's chemical potentials are those of dilute vacancies and antisites (and of any self-interstitials that were calculated) at a low temperature. An excess is held by the commonest of them, as long as that has under 2% of its sites at 400 °C. Near that limit, or near a switch, several defects share it. In our tests the given value was then up to 45% off at that limit, and up to severalfold or more at a switch. No second phase is allowed for, so a real compound may not get that far off its composition.", "energies of formation at the exact composition, eV": {"Al between the sites": {"r²SCAN": 3.87, "PBEsol": 3.95, "RPBE": 3.53}, "Pd between the sites": {"r²SCAN": 3.54, "PBEsol": 3.62, "RPBE": 3.22}, "a vacancy on the Al site": {"r²SCAN": 1.81, "PBEsol": 1.97, "RPBE": 1.6}, "a vacancy on the Pd site": {"r²SCAN": 1.64, "PBEsol": 1.65, "RPBE": 1.48}, "Al on the Pd site": {"r²SCAN": 1.58, "PBEsol": 1.6, "RPBE": 1.45}, "Pd on the Al site": {"r²SCAN": 1.58, "PBEsol": 1.6, "RPBE": 1.45}}, "an excess of Pd": {"is held by": {"r²SCAN": "Pd on the Al site", "PBEsol": "Pd on the Al site", "RPBE": "Pd on the Al site"}, "added resistivity in the dilute limit, µΩ·cm for each at.% more Pd": {"r²SCAN": 42.4, "PBEsol": 43.7, "RPBE": 38.2}}, "an excess of Al": {"is held by": {"r²SCAN": "Al on the Pd site", "PBEsol": "Al on the Pd site", "RPBE": "Al on the Pd site"}, "added resistivity in the dilute limit, µΩ·cm for each at.% more Al": {"r²SCAN": 15.0, "PBEsol": 15.5, "RPBE": 13.3}}}, "series": ["The resistivity of compounds for wiring that are off their composition", "The resistivity of self-interstitials in conductors for wiring", "The resistivity of vacancies in conductors for wiring", "The resistivity of antisites in conductors for wiring"], "structures, in r²SCAN": {"crystal": {"primitive vectors, Å": [[4.8657, 0.0, 0.0], [0.0, 4.8657, 0.0], [0.0, 0.0, 4.8657]], "atoms, Å": ["Al 4.1094 4.1094 4.1094", "Al 3.1892 0.7563 1.6765", "Al 1.6765 3.1892 0.7563", "Al 0.7563 1.6765 3.1892", "Pd 0.7193 0.7193 0.7193", "Pd 1.7136 4.1464 3.1522", "Pd 3.1522 1.7136 4.1464", "Pd 4.1464 3.1522 1.7136"], "supercell, in primitive vectors": [[3, 0, 0], [0, 3, 0], [0, 0, 3]]}, "Al between the sites": {"place in the crystal, Å": [-0.41, 0.41, 2.843], "nearest atoms, from there": ["Al 0 0 0", "Al 1.671 1.645 0.313", "Al -1.645 0.313 -1.671", "Al -0.313 -1.671 1.645", "Pd -1.381 1.381 1.381", "Pd 1.152 0.327 -2.162", "Pd 2.162 -1.152 0.327", "Pd -0.327 -2.162 -1.152", "Pd 1.109 0.306 2.607", "Pd -0.306 2.607 -1.109", "Pd -2.607 -1.109 0.306", "Al 2.095 -2.095 -2.095", "Al 3.657 0.312 -1.179", "Al 1.179 -3.657 0.312", "Al -0.312 -1.179 -3.657", "Al -0.33 3.7 1.255", "Al -3.7 1.255 0.33", "Al -1.255 0.33 3.7", "Al 2.098 2.855 -2.144", "Al 2.144 -2.098 2.855", "Al -2.855 -2.144 -2.098", "Pd 3.741 1.3 1.384", "Pd -1.3 1.384 -3.741", "Pd -1.384 -3.741 1.3", "Al 2.124 2.804 2.806", "Al -2.804 2.806 -2.124", "Al -2.806 -2.124 2.804"]}, "Pd between the sites": {"place in the crystal, Å": [-0.386, 0.386, 2.819], "nearest atoms, from there": ["Pd 0 0 0", "Al 1.538 1.594 0.372", "Al -1.594 0.372 -1.538", "Al -0.372 -1.538 1.594", "Pd -1.479 1.479 1.479", "Pd 1.205 0.401 -2.286", "Pd 2.286 -1.205 0.401", "Pd -0.401 -2.286 -1.205", "Pd 1.12 0.338 2.727", "Pd -0.338 2.727 -1.12", "Pd -2.727 -1.12 0.338", "Al 2.043 -2.043 -2.043", "Al 3.6 0.345 -1.163", "Al 1.163 -3.6 0.345", "Al -0.345 -1.163 -3.6", "Al -0.366 3.728 1.28", "Al -3.728 1.28 0.366", "Al -1.28 0.366 3.728", "Al 2.082 2.86 -2.102", "Al 2.102 -2.082 2.86", "Al -2.86 -2.102 -2.082", "Pd 3.691 1.33 1.389", "Pd -1.33 1.389 -3.691", "Pd -1.389 -3.691 1.33", "Pd 2.157 3.902 0.344", "Pd -3.902 0.344 -2.157", "Pd -0.344 -2.157 3.902"]}, "a vacancy on the Al site": {"place in the crystal, Å": [4.109, 4.109, 4.109], "nearest atoms, from there": ["Pd 1.471 1.471 1.471", "Pd -2.396 0.037 -0.926", "Pd -0.926 -2.396 0.037", "Pd 0.037 -0.926 -2.396", "Pd 0.058 -0.94 2.469", "Pd -0.94 2.469 0.058", "Pd 2.469 0.058 -0.94", "Al -2.391 -0.908 1.494", "Al -0.908 1.494 -2.391", "Al 1.494 -2.391 -0.908", "Al -0.897 1.489 2.41", "Al 2.41 -0.897 1.489", "Al 1.489 2.41 -0.897", "Pd -3.379 1.477 1.48", "Pd 1.48 -3.379 1.477", "Pd 1.477 1.48 -3.379", "Al -0.914 -3.321 -2.419", "Al -2.419 -0.914 -3.321", "Al -3.321 -2.419 -0.914", "Al -0.912 -3.333 2.427", "Al -3.333 2.427 -0.912", "Al 2.427 -0.912 -3.333", "Pd -2.388 0.033 3.906", "Pd 0.033 3.906 -2.388", "Pd 3.906 -2.388 0.033"]}, "a vacancy on the Pd site": {"place in the crystal, Å": [0.719, 0.719, 0.719], "nearest atoms, from there": ["Al -1.418 -1.418 -1.418", "Al 0.015 0.915 -2.338", "Al 0.915 -2.338 0.015", "Al -2.338 0.015 0.915", "Al 2.474 0.038 0.944", "Al 0.944 2.474 0.038", "Al 0.038 0.944 2.474", "Pd 2.398 0.997 -1.419", "Pd 0.997 -1.419 2.398", "Pd -1.419 2.398 0.997", "Pd 0.988 -1.428 -2.416", "Pd -2.416 0.988 -1.428", "Pd -1.428 -2.416 0.988", "Al 3.376 -1.464 -1.473", "Al -1.473 3.376 -1.464", "Al -1.464 -1.473 3.376", "Pd 0.987 3.413 -2.428", "Pd 3.413 -2.428 0.987", "Pd -2.428 0.987 3.413", "Pd 0.987 3.42 2.429", "Pd 2.429 0.987 3.42", "Pd 3.42 2.429 0.987", "Al 0.034 -3.901 -2.388", "Al -2.388 0.034 -3.901", "Al -3.901 -2.388 0.034"]}, "Al on the Pd site": {"place in the crystal, Å": [0.719, 0.719, 0.719], "nearest atoms, from there": ["Al 0.009 0.009 0.009", "Al -1.521 -1.521 -1.521", "Al 0.044 0.992 -2.522", "Al 0.992 -2.522 0.044", "Al -2.522 0.044 0.992", "Al 2.603 0.049 1.027", "Al 1.027 2.603 0.049", "Al 0.049 1.027 2.603", "Pd 2.335 0.978 -1.365", "Pd 0.978 -1.365 2.335", "Pd -1.365 2.335 0.978", "Pd 0.963 -1.411 -2.354", "Pd -2.354 0.963 -1.411", "Pd -1.411 -2.354 0.963", "Al 3.395 -1.483 -1.469", "Al -1.469 3.395 -1.483", "Al -1.483 -1.469 3.395", "Pd 0.993 3.435 -2.44", "Pd 3.435 -2.44 0.993", "Pd -2.44 0.993 3.435", "Pd 1 3.449 2.453", "Pd 2.453 1 3.449", "Pd 3.449 2.453 1", "Al 0.033 -3.919 -2.398", "Al -2.398 0.033 -3.919", "Al -3.919 -2.398 0.033"]}, "Pd on the Al site": {"place in the crystal, Å": [4.109, 4.109, 4.109], "nearest atoms, from there": ["Pd 0.011 0.011 0.011", "Pd -2.526 0.009 -0.995", "Pd -0.995 -2.526 0.009", "Pd 0.009 -0.995 -2.526", "Pd 1.573 1.573 1.573", "Pd 0.051 -0.996 2.559", "Pd -0.996 2.559 0.051", "Pd 2.559 0.051 -0.996", "Al -2.348 -0.897 1.446", "Al -0.897 1.446 -2.348", "Al 1.446 -2.348 -0.897", "Al -0.866 1.469 2.356", "Al 2.356 -0.866 1.469", "Al 1.469 2.356 -0.866", "Pd -3.381 1.478 1.465", "Pd 1.465 -3.381 1.478", "Pd 1.478 1.465 -3.381", "Al -0.93 -3.359 2.438", "Al -3.359 2.438 -0.93", "Al 2.438 -0.93 -3.359", "Al -0.93 -3.375 -2.459", "Al -2.459 -0.93 -3.375", "Al -3.375 -2.459 -0.93", "Pd -2.383 0.044 3.886", "Pd 0.044 3.886 -2.383", "Pd 3.886 -2.383 0.044"]}}, "run_times": ["r²SCAN relaxation of the perfect crystal (8 atoms): 21 s on 8 vCPUs (Intel Xeon).", "r²SCAN relaxations from several starts, without symmetry, in the DFT code, 6 runs (63 to 65 atoms): 288 to 1,689 s each on 16 vCPUs (AMD EPYC).", "r²SCAN relaxation, in which at least one calculation stopped for want of memory: 1,123 s on 16 vCPUs (AMD EPYC).", "r²SCAN relaxation (217 atoms): 31 s on one H200.", "r²SCAN relaxation, 6 runs (215 to 217 atoms): 292 to 488 s each on 16 vCPUs (AMD EPYC).", "r²SCAN search for lower electronic states in the DFT code, 6 runs (63 to 65 atoms): 258 to 300 s each on 16 vCPUs (AMD EPYC).", "PBEsol stresses of the perfect crystal, for its volume, in the DFT code (8 atoms): 52 s on 8 vCPUs (Intel Xeon).", "PBEsol search for lower electronic states in the DFT code, 6 runs (63 to 65 atoms): 129 to 181 s each on 16 vCPUs (AMD EPYC).", "RPBE stresses of the perfect crystal, for its volume, in the DFT code (8 atoms): 52 s on 8 vCPUs (Intel Xeon).", "RPBE search for lower electronic states in the DFT code, 6 runs (63 to 65 atoms): 126 to 185 s each on 16 vCPUs (AMD EPYC).", "r²SCAN residual resistivity in the DFT code, 16 runs (63 to 217 atoms): 95 to 767 s each on 16 vCPUs (AMD EPYC).", "PBEsol residual resistivity in the DFT code, 6 runs (215 to 217 atoms): 356 to 587 s each on 16 vCPUs (AMD EPYC).", "RPBE residual resistivity in the DFT code, 6 runs (215 to 217 atoms): 395 to 605 s each on 16 vCPUs (AMD EPYC).", "LAK stresses of the perfect crystal, for its volume, in the DFT code (8 atoms): 51 s on 8 vCPUs (AMD EPYC).", "LAK residual resistivity in the DFT code, 6 runs (215 to 217 atoms): 453 to 672 s each on 16 vCPUs (AMD EPYC).", "r²SCAN single point on the perfect supercell in the DFT code, 2 runs (64 to 216 atoms): 18 to 68 s each on 16 vCPUs (AMD EPYC).", "PBEsol single point on the perfect supercell in the DFT code (216 atoms): 41 s on 16 vCPUs (AMD EPYC).", "RPBE single point on the perfect supercell in the DFT code (216 atoms): 61 s on 16 vCPUs (AMD EPYC).", "r²SCAN stresses of the perfect crystal, for its volume, in the DFT code (8 atoms): 43 s on 8 vCPUs (AMD EPYC)."]}